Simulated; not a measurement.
{"formula": "TiO2", "space_group": "P4_2/mnm", "property": "a dopant's or impurity's charge states, levels and formation energy", "of": {"defect": "Sb on Ti's site"}, "series": ["Guests on Ti's site in TiO2 (P4_2/mnm)", "Sb on Ti's site in different crystals"], "results": {"r²SCAN": {"method": {"name": "r²SCAN supercell at one k-point, searched from several starting structures in PBEsol, corrected for its size, and set against HSE06's band edges, with the energies of the states that are stable or nearly so from a larger supercell of 192 atoms", "program": "VASP 6.6.1 for the supercells and the alignment of the band edges, and our DFT code for the host's permittivities, gap in HSE06 and competing phases, with our own scripts for the search, the relaxations and the size correction", "known_error": "As it's run here, 16 levels of single donors were 0.12 eV from measured ones on average, or 39% of their mean depth. It gave no value for 4 more, which may be the harder ones. The tests of the method as it's run here weren't blind: the calculation, and our rules for which values count, were refined after results on those cases had been seen, though nothing was fitted to them. With earlier builds and no larger supercell, a blind test missed our pass mark on 20 donors, whose depths were 0.15 eV from measured ones on average (75% of the mean depth). Formation energies were checked only for 8 interstitial 3d metals in Si, and were 0.43 eV (16%) from measured ones on average, and mostly too low.", "formation_energies": "They are VASP's, all raised by 0.14 eV, which is our DFT code's difference from it on single points at a charge of +1, each with its own elements. That is because VASP's PAW files here are lighter."}, "values": {"host_band_gap_in_HSE06_eV": 3.38, "stable_charges": [1, 0], "further_charges_may_be_stable": true, "transition_levels": [{"charges": "+1/0", "rests_on": "the carrier's orbital in the distorted cell without it, which avoids self-interaction", "above_valence_band_eV": 3.17, "below_conduction_band_eV": 0.21, "kind": "electron localised at the defect"}], "formation_energy_with_fermi_level_at_valence_band_top_eV": {"+1": -2.41, "0": 0.76}, "formation_energy_with_fermi_level_in_mid_gap_eV": -0.72, "growth_for_these_energies": {"favours_the_defect": "most", "chemical_potentials_from_elements_at_0_K_eV": {"Sb": -0.57, "Ti": -6.03}, "in_equilibrium_with": ["solid SbO₂ from the Materials Project"]}, "unpaired_electrons": {"+1": 0, "0": 1}, "capture_of_a_carrier": {"charge_before": 0, "captures": "hole", "zero_phonon_line_eV": 3.17, "relaxation_energy_eV": 0.66, "mean_phonon_energy_meV": 82, "huang_rhys_factor": 8.1, "classical_barrier_to_nonradiative_capture_eV": 2.4, "emission_peak_if_radiative_eV": 2.51, "emission_width_at_300_K_eV": 0.57}}, "bader_charges": {"method": "Bader's partition of r²SCAN's density in our DFT code, on VASP's structures and spins, in units of e. They are usually much smaller than formal charges.", "by_the_cell's_charge": {"+1": {"guest": 3.15, "atom_that_it_replaces": 2.38, "nearest_neighbours": [{"element": "O", "count": 6, "mean_charge": -1.25, "in_the_perfect_crystal": -1.19}]}}}, "second_code": {"method": "Our DFT code repeated the stable states in r²SCAN as single points on VASP's structures and spins, with its own PAW files and its own energies of the elements. It then searched each for a lower electronic state, with the spin free and the atoms held. The structures, the band edges, any change in a larger supercell and any hydrogen-like estimate are taken from the first calculation, so those aren't checked. For a localised carrier only the closed shell at its structure was repeated, since its energy is taken from that.", "levels_above_valence_band": {"(+1/0)": {"VASP_eV": 3.17, "dft_eV": 3.19, "difference_as_percent_of_the_gap": 0.7}}, "formation_energy_from_the_elements_in_mid_gap": {"VASP_eV": 4.6, "dft_eV": 4.74, "difference_as_percent": 3.2}, "search_by_charge": {"+1": "It found no state more than 0.05 eV lower."}}}, "HSE06": {"method": {"name": "HSE06 supercell at one k-point, with the atoms relaxed from where r²SCAN left them after a search in PBEsol, and corrected for its size, with r²SCAN's changes of energy in a larger supercell of 192 atoms", "program": "Our DFT code, after the semilocal runs in VASP 6.6.1, with our own scripts for the search, the relaxations and the size correction", "known_error": "As it's run here, 19 levels of single donors were 0.10 eV from measured ones on average, or 32% of their mean depth. It gave no value for 1 more, which may be the harder ones. The tests of the method as it's run here weren't blind: the calculation, and our rules for which values count, were refined after results on those cases had been seen, though nothing was fitted to them. With an earlier build of VASP, no larger supercell and the atoms held, a blind test missed our pass mark on 20 donors, whose depths were 0.13 eV from measured ones on average (59% of the mean depth)."}, "values": {"host_band_gap_eV": 3.42, "stable_charges": [1, 0], "further_charges_may_be_stable": true, "transition_levels": [{"charges": "+1/0", "above_valence_band_eV": 3.15, "below_conduction_band_eV": 0.27}]}}, "DD-RSH-CAM": {"method": {"name": "DD-RSH-CAM supercell at one k-point, with the atoms relaxed from where r²SCAN left them after a search in PBEsol, and corrected for its size, with r²SCAN's changes of energy in a larger supercell of 192 atoms", "program": "Our DFT code, after the semilocal runs in VASP 6.6.1, with our own scripts for the search, the relaxations and the size correction", "known_error": "As it's run here, 20 levels of single donors were 0.15 eV from measured ones on average, or 50% of their mean depth, and mostly too deep. The tests of the method as it's run here weren't blind: the calculation, and our rules for which values count, were refined after results on those cases had been seen, though nothing was fitted to them. With an earlier build of VASP, no larger supercell and the atoms held, a blind test missed our pass mark on 17 donors, whose depths were 0.19 eV from measured ones on average (79% of the mean depth)."}, "values": {"host_band_gap_eV": 4.12, "stable_charges": [1, 0], "further_charges_may_be_stable": true, "transition_levels": [{"charges": "+1/0", "above_valence_band_eV": 3.37, "below_conduction_band_eV": 0.75}]}}}, "formation_energy_from_the_elements_in_mid_gap": {"about": "The guest comes from its element at 0 K, and any atom that it replaces returns to its own, so no compound limits their chemical potentials. The Fermi level is in the middle of HSE06's gap, and each method has its own lowest charge there. The elements have r²SCAN's structures and magnetic orders in each method, but for weak moments and moves worth under 0.05 eV, and any change that r²SCAN found in a larger supercell is added in each. Unless it's noted otherwise, the r²SCAN and rev-vdW-DF2 values are VASP's, shifted by our DFT code's difference from it on single points in r²SCAN. The HSE06 value comes from the same code and supercells as its levels, with no dispersion forces. The rev-vdW-DF2 value comes from single points in VASP on r²SCAN's structures and spins, at each charge within 0.5 eV of the lowest in r²SCAN. HSE06's and rev-vdW-DF2's formation energies haven't been checked against measurements. HSE06's value rests on elemental Ti, and a hybrid is poorly suited to a metal with partly filled d bands.", "r²SCAN": {"program": "VASP, shifted towards our DFT code", "charge": 1, "energy_eV": 4.74}, "HSE06": {"program": "our DFT code", "charge": 1, "energy_eV": 4.67, "by_charge_with_fermi_level_at_valence_band_top_eV": {"+1": 2.96, "0": 6.11}}, "rev-vdW-DF2": {"program": "VASP, shifted towards our DFT code", "charge": 1, "energy_eV": 4.91}, "agreement": {"on_the_sign": "they agree", "spread_eV": 0.24, "spread_as_percent_of_the_mean_size": 5}}, "explaining_quantities": {"about": "These are for the first supercell, and the charges that came out stable, except those whose energy is only an estimate. Each functional relaxes from the last one's structure, and stops once it's predicted to gain under 8 meV more (16 in r²SCAN, after its first step), so distances may be a few hundredths of an Å off its own minimum, or still the last one's. One k-point can split bonds that should be equal, by as much as 6% for a soft centre in a narrow gap, and so a splitting of that size doesn't show a real distortion. A guest's move off its site may be false too. Orbitals are Kohn–Sham ones at the supercell's one k-point, which misses the band edges, and count from that functional's own valence-band top with no correction for the cell's charge, so they aren't transition levels. The nearest atoms needn't all be bonded.", "host_band_edges_on_r²SCAN's_structure_with_the_mean_potentials_aligned": {"r²SCAN": {"valence_band_top_eV": 0.0, "conduction_band_bottom_eV": 2.19}, "HSE06": {"valence_band_top_eV": -0.63, "conduction_band_bottom_eV": 2.75}}, "r²SCAN": {"moments_and_shares": "within VASP's atomic spheres", "nearest_atoms_of_the_replaced_atom_Å": {"O": [1.95, 1.95, 1.95, 1.95, 1.98, 1.98]}, "by_charge": {"+1": {"nearest_atoms_Å": {"O": [1.97, 1.97, 1.97, 1.97, 1.98, 1.98]}, "guest_off_its_site_Å": 0.0, "largest_move_of_a_host_atom_Å": 0.12, "the_cell's_moment_μB": 0, "highest_filled_orbital": {"eV": -0.15, "percent_on_the_guest": 0}, "lowest_empty_orbital": {"eV": 2.42, "percent_on_the_guest": 1}}, "0": {"nearest_atoms_Å": {"O": [1.96, 1.96, 1.97, 1.97, 1.98, 1.98]}, "guest_off_its_site_Å": 0.0, "largest_move_of_a_host_atom_Å": 0.12, "percent_of_the_trapped_carrier_on_the_guest": 1}}}, "HSE06": {"moments_and_shares": "Hirshfeld's and Voronoi's, in our DFT code", "nearest_atoms_of_the_replaced_atom_Å": {"O": [1.94, 1.94, 1.94, 1.94, 1.99, 1.99]}, "by_charge": {"+1": {"nearest_atoms_Å": {"O": [1.97, 1.97, 1.97, 1.97, 1.98, 1.98]}, "guest_off_its_site_Å": 0.0, "largest_move_of_a_host_atom_Å": 0.12, "the_cell's_moment_μB": 0, "highest_filled_orbital": {"eV": -0.16, "percent_on_the_guest": 0}, "lowest_empty_orbital": {"eV": 3.63, "percent_on_the_guest": 0}}, "0": {"nearest_atoms_Å": {"O": [1.95, 1.96, 1.96, 1.96, 1.99, 1.99]}, "guest_off_its_site_Å": 0.03, "largest_move_of_a_host_atom_Å": 0.13, "the_cell's_moment_μB": 1, "moment_on_the_guest_μB": 0.02, "highest_filled_orbital": {"eV": 2.31, "percent_on_the_guest": 1}, "lowest_empty_orbital": {"eV": 3.61, "percent_on_the_guest": 0}}}}, "DD-RSH-CAM": {"moments_and_shares": "Hirshfeld's and Voronoi's, in our DFT code", "nearest_atoms_of_the_replaced_atom_Å": {"O": [1.94, 1.94, 1.94, 1.94, 1.99, 1.99]}, "by_charge": {"+1": {"nearest_atoms_Å": {"O": [1.96, 1.96, 1.96, 1.96, 1.99, 1.98]}, "guest_off_its_site_Å": 0.0, "largest_move_of_a_host_atom_Å": 0.12, "the_cell's_moment_μB": 0, "highest_filled_orbital": {"eV": -0.16, "percent_on_the_guest": 0}, "lowest_empty_orbital": {"eV": 4.32, "percent_on_the_guest": 0}}, "0": {"nearest_atoms_Å": {"O": [1.95, 1.95, 1.95, 1.96, 1.99, 1.99]}, "guest_off_its_site_Å": 0.03, "largest_move_of_a_host_atom_Å": 0.13, "the_cell's_moment_μB": 1, "moment_on_the_guest_μB": 0.02, "highest_filled_orbital": {"eV": 1.95, "percent_on_the_guest": 1}, "lowest_empty_orbital": {"eV": 4.3, "percent_on_the_guest": 0}}}}}, "structure": {"host": {"relaxed_in": "r²SCAN", "relaxed_by": "our DFT code", "cell": {"a": 4.596, "c": 2.953}, "sites": [["Ti", "2a", 0, 0, 0], ["O", "4f", 0.3046, 0.3046, 0]], "starting_structure": "a measured one from the Crystallography Open Database"}, "defect_in_r²SCAN": {"supercell_vectors_Å": [[9.193, 0.0, -2.953], [0.0, 4.596, -8.859], [4.596, 9.193, 0.0]], "the_16_nearest_atoms_from_the_guest_by_charge_Å": {"+1": [["O", 0.91, -0.91, 1.49], ["O", -0.91, 0.91, 1.49], ["O", -0.91, 0.91, -1.49], ["O", 0.91, -0.91, -1.5], ["O", 1.4, 1.4, 0.0], ["O", -1.4, -1.4, 0.0], ["Ti", 0.01, 0.01, 3.06], ["Ti", -0.01, -0.01, -3.07], ["O", 1.39, -3.19, 0.0], ["O", 3.19, -1.4, -0.01], ["O", -3.19, 1.4, 0.0], ["O", -1.4, 3.2, 0.0], ["O", 1.4, 1.4, 2.95], ["O", -1.4, -1.4, -2.95], ["O", -1.4, -1.4, 2.95], ["O", 1.4, 1.4, -2.96]], "0": [["O", 0.92, -0.91, -1.48], ["O", -0.91, 0.92, -1.48], ["O", 0.91, -0.91, 1.49], ["O", -0.91, 0.91, 1.49], ["O", -1.41, -1.39, 0.0], ["O", 1.4, 1.4, 0.0], ["Ti", 0.0, 0.0, -3.05], ["Ti", 0.0, 0.02, 3.07], ["O", 1.4, -3.19, 0.0], ["O", -1.39, 3.2, 0.0], ["O", 3.2, -1.4, 0.0], ["O", -3.2, 1.4, 0.0], ["O", -1.42, -1.38, 2.94], ["O", 1.4, 1.4, 2.95], ["Ti", 2.29, -2.31, -1.47], ["Ti", -2.31, 2.29, -1.47]]}}}, "notes": {"on all the methods": ["Charges from +1 to −1 were calculated, in a supercell of 78 atoms whose images lie 9.7 Å apart. There, at one mean-value k-point, away from Γ, VASP relaxed 15 defect structures with PBEsol, and then, with r²SCAN, the best at each charge that the defect held. A relaxation stops, often at its first step in the second functional, once it is predicted to gain under 4 meV more in the first or 8 meV in the second (16 after its first step), and that gain is counted. One that runs out of steps may have up to 50 meV left. The size correction (after Kumagai and Oba) uses a static permittivity of over 200. Of the structures in PBEsol, 4 began from random distortions, at a charge of +1. Where PBEsol left other forms near the best there, the lowest few were relaxed in r²SCAN too. That stage found no clearly lower state that is counted.", "Only the nearest neighbours are listed, so longer bonds may be left out.", "Every value leaves out spin–orbit coupling, which in r²SCAN hardly changes the host's gap.", "The host was relaxed with its symmetry kept. On a coarser k-mesh that both codes took, VASP's gap with the supercell's PAW files differs from our DFT code's in HSE06 by −0.077 eV (−2.3%), and in DD-RSH-CAM by −0.083 eV (−2.1%). The conduction-band bottom is set by our DFT code's gap, so depths below it from VASP's cells would change by as much against VASP's own.", "DD-RSH-CAM's share of exact exchange comes from the electronic permittivity in r²SCAN, and wasn't made self-consistent. Fitted to the screening in the random-phase approximation on r²SCAN's bands, its inverse range is 1.44 Å⁻¹.", "The search can still miss a lower structure. In 91 settled defects of a random sample, twelve further random starting structures at each charge that they held lowered the least energy at some Fermi level by over 0.1 eV in 11, in r²SCAN's first supercell. The median of those falls was 0.4 eV (17% of the gap), and the largest 1.9 eV. Counting unstable charges too, 27 of 424 states fell by over 0.1 eV. This record's values include no such further random structures.", "To scale any error here, 0.1 eV is 3% of this crystal's gap in HSE06. The tests and other runs of ours that the methods' notes cite mostly used earlier builds of the programs."], "on r²SCAN": ["Aligned by the mean electrostatic potential, HSE06's valence-band top lies 0.63 eV below r²SCAN's, and its conduction-band bottom 0.56 eV above r²SCAN's, whose gap is 2.19 eV with the supercell's settings. Unless it is said below, a deep level stays put while those edges move, so its depth changes by that edge's shift.", "With r²SCAN, VASP also relaxed the states that are stable or nearly so in a larger supercell, of 192 atoms whose images lie 13.0 Å apart, and corrected them likewise. That changed their energies by +0.02 eV at +1 and −0.01 eV at 0 with the electron trapped. The results include those changes, while the structures and the relaxation that follows a capture are the first cell's. Any other charge takes the change of the nearest one that was repeated without a trapped carrier. Counting from the valence-band top, the first cell alone gave (+1/0) at 3.20 eV.", "At the level (+1/0) the electron is localised on and around one Ti (one with 6 O neighbours). Its energy is taken from the orbital that it fills, in the distorted cell with that orbital empty, since r²SCAN would spread it out, and moves with the conduction-band bottom from r²SCAN to HSE06. It isn't known whether the defect can turn negative, since no starting structure put a second electron into the first one's distortion.", "At a charge of +1, it has 6 O at 1.97 Å, where Ti had 6 O at 1.95 to 1.98 Å. At a charge of 0 the defect has the localised electron. 52% of its orbital is on one Ti, with 26% on another Ti nearby. The first Ti's 6 bonds to O, of 1.87 to 2.03 Å, lengthen by between 0.00 and 0.08 Å.", "At a charge of 0 the defect can capture a hole from the valence-band top, which frees 3.17 eV. The atoms then move, by 1.2 amu^½ Å in mass-weighted distance, and give 0.66 eV to phonons, so the emission peaks at 2.51 eV. Of that relaxation, 0.26 eV is the correction for the cell's size, mostly for the ions' polarisation beyond it. The motion and its forces are only those within the cell. By the forces that set off that motion, the phonons' mean energy is 82 meV, and so the Huang–Rhys factor is 8.1. That makes the band 0.55 eV wide at half its height in the cold, and 0.57 eV at 300 K. The two states' parabolas cross 2.4 eV up, which is the classical barrier to capture without light. Any error in HSE06's gap passes into these energies. Stiff modes rule the phonons' mean energy, so the Huang–Rhys factor is a lower bound. In our tests of an earlier version of this method in GaN, emission peaks were 0.15 to 0.9 eV too low, or 4 to 26% of its gap.", "O₂ is taken as no richer than at 1000 K and 1 bar, and all else is at 0 K. With the Fermi level less than 2.41 eV above the valence-band top its energy is below zero, so it would form until it had pushed the Fermi level back.", "In such a compound of Ti, HSE06's gap may be too wide as well as too narrow, and the levels' depths err with it. The edges' error also passes into the formation energies of charged states, and of those with a shallow or localised carrier.", "The chemical potentials rest on energies at 0 K in r²SCAN, by our DFT code, of the elements, the host and any competing phases, each relaxed within its symmetry and searched for lower magnetic states in small cells. Those phases were picked from lists of known and predicted crystals by earlier calculations and learned potentials' estimates, so one may have been missed. Unmeasured cells that seem to be only the host with a little of the guest weren't counted.", "The formation energy depends only on the difference between the two chemical potentials, and other pairs may give the same."], "on HSE06": ["Our DFT code then relaxed the perfect cell and three of the defect's structures in HSE06, on the same lattice. The perfect cell's atoms moved by up to 0.02 Å, which gained 0.06 eV, and the defect's structures were given the same moves beforehand. The valence-band top and the gap of 3.42 eV are HSE06's by our DFT code for the crystal's own cell, whose atoms were relaxed likewise, but on a k-mesh and with its symmetry kept. That widened the gap by 0.04 eV.", "At each structure's end our DFT code searched for a lower electronic state, with the net spin free. The atoms were held in that search, so it can miss a state that is lower only once they have moved. For the states that count it found none more than 0.03 eV lower.", "With r²SCAN, VASP also relaxed the states that are stable or nearly so in a larger supercell, of 192 atoms whose images lie 13.0 Å apart, and corrected them likewise. That changed their energies by +0.02 eV at +1 and −0.01 eV at 0. HSE06 wasn't run in that cell, and its energies at those charges are given the same changes. Any other charge takes the change of the nearest one that was repeated without a trapped carrier. Where its own electron is spread and not trapped, that state takes the change of the one without it.", "No negative state was found to be stable in the gap (but no starting structure put a second electron into the first one's distortion).", "Counting from the valence-band top, the study from r²SCAN's energies, in HSE06's gap of 3.38 eV on r²SCAN's structure, has (+1/0) at 3.17 eV. That study's energy at a charge of 0 isn't plain r²SCAN's, whose self-interaction tends to spread a carrier. The trapped electron's energy is taken from its orbital, as calculated in the same structure without that carrier.", "At a charge of +1, it has 6 O at 1.97 Å, where Ti had 6 O at 1.94 to 1.99 Å. At a charge of 0, with one unpaired electron and 73% of the atoms' spin on one Ti, it has 6 O at 1.95 to 1.99 Å, where Ti had 6 O at 1.94 to 1.99 Å.", "The defect's own relaxation in HSE06 gained 0.02 eV at +1, 0.06 eV at 0 and 0.26 eV at −1.", "The atoms then move, by 1.4 amu^½ Å in mass-weighted distance, and give 0.85 eV to phonons, so the emission peaks at 2.30 eV. Of that relaxation, 0.27 eV is the correction for the cell's size, mostly for the ions' polarisation beyond it. The motion and its forces are only those within the cell. By the forces that set off that motion, the phonons' mean energy is 79 meV, and so the Huang–Rhys factor is 11. That makes the band 0.61 eV wide at half its height in the cold, and 0.64 eV at 300 K. The two states' parabolas cross 1.5 eV up, which is the classical barrier to capture without light. Any error in HSE06's gap passes into these energies. Stiff modes rule the phonons' mean energy, so the Huang–Rhys factor is a lower bound. This hybrid's light, as it's calculated here, wasn't checked against measurement.", "In such a compound of Ti, HSE06's gap may be too wide as well as too narrow, and the levels' depths err with it."], "on DD-RSH-CAM": ["Our DFT code then relaxed the perfect cell and three of the defect's structures in DD-RSH-CAM, on the same lattice. The perfect cell's atoms moved by up to 0.02 Å, which gained 0.12 eV, and the defect's structures were given the same moves beforehand. The valence-band top and the gap of 4.12 eV are DD-RSH-CAM's by our DFT code for the crystal's own cell, whose atoms were relaxed likewise, but on a k-mesh and with its symmetry kept. That widened the gap by 0.07 eV. DD-RSH-CAM's share of exact exchange falls from 100% at short range to 14% at long range, which is the inverse of the crystal's electronic permittivity, and is half way between at 0.3 Å. Where a band edge is made of d levels whose shell isn't full, DD-RSH-CAM's gap can be far too wide: by 1 to 3 eV in the monoxides from MnO to NiO (Liu et al., 2020, J. Phys.: Condens. Matter 32, 015502). In our tests it is 0.7 eV too wide in TiO₂, whose shell is empty, and in LiCoO₂, whose cobalt has no moment, it is 6.5 eV where HSE06 gives 4.2.", "At each structure's end our DFT code searched for a lower electronic state, with the net spin free. The atoms were held in that search, so it can miss a state that is lower only once they have moved. For the states that count it found none more than 0.03 eV lower.", "With r²SCAN, VASP also relaxed the states that are stable or nearly so in a larger supercell, of 192 atoms whose images lie 13.0 Å apart, and corrected them likewise. That changed their energies by +0.02 eV at +1 and −0.01 eV at 0. DD-RSH-CAM wasn't run in that cell, and its energies at those charges are given the same changes. Any other charge takes the change of the nearest one that was repeated without a trapped carrier. Where its own electron is spread and not trapped, that state takes the change of the one without it.", "No negative state was found to be stable in the gap (but no starting structure put a second electron into the first one's distortion).", "Counting from the valence-band top, the study from r²SCAN's energies, in HSE06's gap of 3.4 eV, has (+1/0) at 3.17 eV. That puts (+1/0) 0.21 eV below HSE06's conduction-band bottom. That study's energy at a charge of 0 isn't plain r²SCAN's, whose self-interaction tends to spread a carrier. The trapped electron's energy is taken from its orbital, as calculated in the same structure without that carrier.", "At a charge of +1, it has 6 O at 1.97 Å, where Ti had 6 O at 1.94 to 2.00 Å. At a charge of 0, with one unpaired electron and 82% of the atoms' spin on one Ti, it has 6 O at 1.95 to 1.99 Å, where Ti had 6 O at 1.94 to 2.00 Å.", "The defect's own relaxation in DD-RSH-CAM gained 0.01 eV at +1, 0.17 eV at 0 and 0.40 eV at −1.", "Of that relaxation, 0.28 eV is the correction for the cell's size, mostly for the ions' polarisation beyond it. The motion and its forces are only those within the cell. By the forces that set off that motion, the phonons' mean energy is 81 meV, and so the Huang–Rhys factor is 12. That makes the band 0.66 eV wide at half its height in the cold, and 0.69 eV at 300 K. The two states' parabolas cross 1.5 eV up, which is the classical barrier to capture without light. Any error in DD-RSH-CAM's gap passes into these energies. Stiff modes rule the phonons' mean energy, so the Huang–Rhys factor is a lower bound. This hybrid's light, as it's calculated here, wasn't checked against measurement."]}, "run_times": ["HSE06 single point, with a search for lower states, in our DFT code (78 atoms): 280 s on 8 vCPUs (AMD EPYC).", "HSE06 relaxation, with a search for lower states, in our DFT code (78 atoms): 139 s on 8 vCPUs (AMD EPYC).", "HSE06 band edges of the host in our DFT code (6 atoms): 11 s on 16 vCPUs (AMD EPYC).", "HSE06 relaxation of the host's own cell in our DFT code (6 atoms): 34 s on 8 vCPUs (Intel Xeon).", "HSE06 band edges of the host in our DFT code (6 atoms): 11 s on 8 vCPUs (AMD EPYC).", "HSE06 relaxation, with a search for lower states, in our DFT code, 3 runs (78 atoms): 16 to 37 s each on one H200.", "DD-RSH-CAM single point, with a search for lower states, in our DFT code (78 atoms): 417 s on 8 vCPUs (AMD EPYC).", "DD-RSH-CAM relaxation, with a search for lower states, in our DFT code (78 atoms): 310 s on 8 vCPUs (AMD EPYC).", "DD-RSH-CAM band edges of the host in our DFT code (6 atoms): 13 s on 16 vCPUs (AMD EPYC).", "DD-RSH-CAM relaxation of the host's own cell in our DFT code (6 atoms): 21 s on 8 vCPUs (AMD EPYC).", "DD-RSH-CAM band edges of the host in our DFT code (6 atoms): 43 s on 8 vCPUs (Intel Xeon).", "DD-RSH-CAM relaxation, with a search for lower states, in our DFT code, 3 runs (78 atoms): 25 to 47 s each on one H200.", "HSE06 single point, with a search for lower states, in our DFT code (78 atoms): 10 s on one H200.", "DD-RSH-CAM single point, with a search for lower states, in our DFT code (78 atoms): 15 s on one H200.", "HSE06 single point of a reference in our DFT code, 2 runs (2 atoms): 36 to 37 s each on 8 vCPUs (AMD EPYC).", "r²SCAN single point, with a search for lower states, in our DFT code, 3 runs (78 atoms): 48 to 88 s each on 8 vCPUs (AMD EPYC, Intel Xeon).", "r²SCAN single point of a reference in our DFT code, 2 runs (2 atoms): 5 to 6 s each on 8 vCPUs (AMD EPYC)."]}